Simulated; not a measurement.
{"material": "amorphous SiO₂/largely crystalline HfO₂ with an oxide layer of 75% Y and 25% Li", "family": "dipole layers between amorphous silica and largely crystalline hafnia", "design": {"dopant": "Li", "codopant": "Y", "share": 75}, "added_cations_1e14_per_cm2": {"Li": 1.81, "Y": 5.44}, "method": "Learned potentials made this structure. NEP89 quenched the two films, and PET-MAD relaxed them, and then, with every mass set to 25 u, melted the middle of the stack at 5000 K, held it at 3200 K for 4.5 ps, cooled it to 1400 K in 9 ps and then to 100 K, and relaxed it. r²SCAN at 500 eV (PAW, Γ point, dipole correction) then relaxed it for up to 12 steps, towards 0.12 eV/Å. Atoms tagged 0 stayed where the potentials put them, and those tagged 2 moved as one body. The undoped stacks' and crystalline oxides' values were calculated beforehand in the DFT code, with the same PAW files. A threshold shift is the vacuum step of a blank, which is the same stack with a layer of HfO₂, less this stack's.", "check_against_measurements": "This method missed its check: for six elements, differences between mean shifts were 0.32 V off, where 0.25 was allowed and predicting no change gives 0.44. That supports a large change's direction, and not its size. The other quantities are unchecked. No measured shift was compared for Li. Measured with Y alone, in other stacks: −0.14 V for 0.1 nm of its oxide, and −0.22 V for 0.7 nm (Zheng et al., IEEE Transactions on Electron Devices, 2022).", "limits": "There is no silicon channel, gate metal or fixed charge, and the layer was put at the interface by hand. The potentials have no explicit long-range electrostatics. PET-MAD's energies favour large dipoles more than r²SCAN's do, so it probably exaggerates differences between layers. The slab's free faces can set its gap. The melt's height is fixed by an assumed volume for each oxide, which the added thickness mostly repeats.", "note": "This is one small glass. Its step scatters from glass to glass by 0.6 to 1.2 V, depending on the layer, so only the mean of many is a prediction. A state's shares are as the DFT code divides it among the atoms, and another division would give other shares.", "zero_of_the_shifts": "The blank only adds HfO₂ to HfO₂, which should shift nothing, yet its vacuum step lies 0.26 ± 0.05 V from that of the stack with no layer, for an unknown cause. So the zero of these shifts is unsure by about that much, and those from the blank were mostly more negative than the measured ones.", "threshold_shift_of_all_cells_V": {"mean": -0.529, "standard_error": 0.073, "cells": 128, "mean_from_the_stack_with_no_layer": -0.265}, "r2SCAN": {"vacuum_step_hafnia_less_silica_eV": -0.636, "slab_gap_eV": 4.078, "highest_filled_state_shares": {"O": 0.96, "Si": 0.0, "Hf": 0.04, "Y": 0.0, "Li": 0.0}, "lowest_empty_state_shares": {"O": 0.49, "Si": 0.02, "Hf": 0.35, "Y": 0.14, "Li": 0.0}, "threshold_shift_V": -0.593, "largest_force_left_eV_per_angstrom": 0.077, "dopants": {"Li": {"effective_coordination_number": 3.55, "oxygen_bond_angstrom": 1.943, "share_of_its_oxygens_on_Si": 0.38, "share_of_its_oxygens_on_Hf": 0.75}, "Y": {"effective_coordination_number": 5.26, "oxygen_bond_angstrom": 2.283, "share_of_its_oxygens_on_Si": 0.38, "share_of_its_oxygens_on_Hf": 0.65}}, "Si_O_Si_bridges": 44, "oxygens_on_one_Si": 8, "O_O_bonds": 0}, "structure_from_the_learned_potentials": {"cell_angstrom": [10.5, 10.5, 29.0], "elements": "O Si O O Si Si O O O O O Si O Si O Si O O Si O O O O Si Si O Si O Si O Si O O O Si Si O O Si O O O Si O Si O Si Si Si O O O Si Si O O O Si O O O O O O O Si O O O O O O O O O Hf Hf O O O O O O O O Hf O O O O O O O Hf O O O O O O Hf Hf O O O O Hf O Hf Hf O O O Hf Hf O O O O Hf O O O Hf O Hf O O O Hf Hf Hf O Hf O Hf O Hf Hf Hf Hf O O Hf O O O O Y Y O Y Li O Y Y Li O O O Y O", "tags": "100000110010011000101101101111001010101110010001001100001110001000001010212211122222122112221212211112211111122111121221112122222222221111221111111111111111111111", "positions_angstrom": [[8.906, 9.513, 9.784], [5.124, 1.172, 6.359], [5.323, 3.706, 8.697], [8.865, 1.651, 6.062], [7.66, 2.62, 6.581], [10.136, 1.412, 7.032], [7.406, 1.499, 12.559], [2.579, 4.938, 12.313], [8.237, 4.099, 6.328], [4.528, 6.225, 8.703], [9.894, 8.746, 15.011], [8.641, 9.618, 8.189], [7.549, 8.554, 5.337], [3.274, 0.928, 12.093], [2.727, 2.428, 11.913], [0.167, 6.698, 8.723], [8.772, 8.165, 7.487], [3.753, 8.69, 9.164], [2.748, 9.898, 9.508], [9.89, 0.076, 7.91], [8.785, 3.085, 10.698], [4.883, 1.06, 12.613], [0.75, 8.021, 7.927], [9.562, 7.647, 11.616], [10.086, 7.209, 14.552], [2.434, 0.303, 8.223], [6.467, 8.05, 11.34], [7.972, 7.526, 11.634], [2.282, 3.821, 11.194], [3.332, 4.206, 10.033], [5.025, 7.752, 8.748], [9.002, 6.321, 5.518], [6.136, 1.588, 10.335], [10.246, 2.674, 8.061], [10.335, 10.023, 10.49], [6.013, 2.256, 8.894], [1.298, 9.458, 10.079], [3.163, 4.462, 7.3], [10.147, 2.648, 9.848], [9.049, 3.336, 13.452], [6.416, 9.666, 11.664], [3.552, 1.296, 5.979], [1.809, 5.321, 6.997], [2.347, 0.082, 13.048], [9.44, 5.14, 6.547], [1.423, 5.681, 8.55], [2.34, 0.419, 6.613], [8.05, 3.093, 12.216], [8.935, 7.883, 5.878], [7.305, 10.165, 7.464], [3.499, 0.271, 10.634], [6.68, 3.962, 12.31], [4.047, 4.688, 8.692], [1.264, 8.144, 6.378], [5.156, 1.198, 7.997], [0.493, 4.634, 6.277], [6.272, 7.984, 9.723], [6.233, 0.746, 11.689], [10.413, 1.13, 10.413], [9.471, 5.82, 8.024], [0.996, 1.225, 6.207], [10.416, 8.448, 5.474], [10.078, 6.841, 12.938], [2.024, 6.709, 6.131], [6.22, 2.295, 5.869], [6.49, 9.203, 6.416], [7.465, 2.416, 8.185], [5.609, 8.139, 7.272], [10.251, 7.024, 10.263], [2.268, 9.375, 6.09], [0.831, 3.589, 10.464], [5.518, 10.246, 5.682], [4.414, 5.039, 23.613], [4.999, 0.995, 17.787], [6.898, 10.288, 21.845], [8.373, 3.288, 23.232], [4.464, 3.37, 19.575], [9.964, 10.187, 18.078], [0.379, 1.544, 19.949], [1.648, 3.285, 21.846], [4.416, 8.537, 23.609], [6.896, 3.289, 21.849], [9.621, 3.297, 21.645], [4.416, 1.538, 23.61], [7.143, 3.447, 15.994], [5.784, 5.039, 22.14], [4.374, 10.29, 21.652], [3.192, 9.832, 18.808], [8.379, 7.684, 18.355], [1.649, 6.785, 21.848], [1.974, 1.533, 23.66], [9.668, 1.54, 23.598], [2.661, 3.187, 18.749], [0.535, 5.035, 22.131], [5.374, 6.066, 14.73], [7.228, 8.539, 23.661], [1.973, 5.033, 23.661], [8.534, 2.346, 18.895], [0.516, 4.959, 20.032], [5.562, 1.669, 20.045], [1.266, 9.281, 18.431], [0.538, 8.534, 22.129], [4.37, 6.79, 21.654], [5.528, 5.049, 19.989], [8.263, 5.479, 19.596], [1.155, 4.352, 15.038], [9.118, 0.518, 19.619], [0.039, 5.021, 17.636], [5.465, 7.763, 15.794], [0.539, 1.534, 22.128], [7.229, 1.537, 23.659], [5.347, 8.999, 17.453], [1.08, 7.442, 17.722], [5.455, 4.656, 16.198], [6.868, 1.904, 17.724], [1.974, 8.536, 23.66], [7.026, 8.568, 15.163], [6.898, 6.788, 21.85], [1.651, 10.286, 21.843], [9.964, 6.546, 19.255], [5.996, 6.33, 17.302], [3.769, 8.748, 15.275], [9.667, 5.04, 23.605], [0.676, 3.247, 18.805], [9.669, 8.537, 23.6], [8.374, 6.786, 23.233], [4.369, 3.293, 21.655], [9.621, 6.789, 21.644], [7.227, 5.038, 23.663], [3.119, 3.284, 23.239], [8.375, 10.286, 23.23], [5.786, 1.537, 22.138], [9.624, 10.289, 21.644], [3.121, 10.284, 23.236], [5.929, 8.389, 20.019], [3.817, 10.222, 16.72], [0.596, 2.575, 16.926], [6.738, 6.675, 19.166], [3.12, 6.784, 23.239], [5.787, 8.538, 22.138], [5.2, 10.15, 19.364], [1.279, 7.062, 14.76], [5.499, 3.48, 17.883], [1.46, 5.852, 16.439], [7.307, 0.846, 16.113], [0.327, 8.402, 19.997], [4.632, 3.575, 14.679], [1.785, 10.09, 16.564], [5.966, 1.838, 14.557], [8.244, 9.34, 16.715], [3.934, 1.19, 15.397], [9.505, 3.845, 15.525], [8.28, 3.732, 20.274], [5.391, 7.132, 12.058], [4.908, 5.174, 12.793], [1.656, 9.287, 14.559], [1.238, 5.435, 13.425], [9.447, 6.045, 15.416], [7.306, 0.042, 18.764], [10.098, 9.192, 11.888], [2.598, 2.937, 15.903], [3.269, 5.009, 16.643]]}, "structure_after_r2SCAN": {"cell_angstrom": [10.5, 10.5, 29.0], "elements": "O Si O O Si Si O O O O O Si O Si O Si O O Si O O O O Si Si O Si O Si O Si O O O Si Si O O Si O O O Si O Si O Si Si Si O O O Si Si O O O Si O O O O O O O Si O O O O O O O O O Hf Hf O O O O O O O O Hf O O O O O O O Hf O O O O O O Hf Hf O O O O Hf O Hf Hf O O O Hf Hf O O O O Hf O O O Hf O Hf O O O Hf Hf Hf O Hf O Hf O Hf Hf Hf Hf O O Hf O O O O Y Y O Y Li O Y Y Li O O O Y O", "tags": "100000110010011000101101101111001010101110010001001100001110001000001010212211122222122112221212211112211111122111121221112122222222221111221111111111111111111111", "positions_angstrom": [[8.906, 9.517, 9.78], [5.124, 1.172, 6.359], [5.323, 3.706, 8.697], [8.865, 1.651, 6.062], [7.66, 2.62, 6.581], [10.136, 1.412, 7.032], [7.478, 1.46, 12.501], [2.534, 5.013, 12.261], [8.237, 4.099, 6.328], [4.528, 6.225, 8.703], [9.921, 8.836, 14.939], [8.641, 9.618, 8.189], [7.549, 8.554, 5.337], [3.317, 0.985, 12.059], [2.813, 2.504, 11.903], [0.167, 6.698, 8.723], [8.772, 8.165, 7.487], [3.753, 8.69, 9.164], [2.758, 9.908, 9.511], [9.89, 0.076, 7.91], [8.78, 3.114, 10.671], [4.92, 1.074, 12.574], [0.75, 8.021, 7.927], [9.549, 7.664, 11.594], [10.087, 7.296, 14.499], [2.434, 0.303, 8.223], [6.468, 8.049, 11.296], [7.963, 7.516, 11.605], [2.273, 3.859, 11.183], [3.323, 4.228, 10.021], [5.025, 7.752, 8.748], [9.002, 6.321, 5.518], [6.161, 1.575, 10.317], [10.246, 2.674, 8.061], [10.338, 10.033, 10.484], [6.013, 2.256, 8.894], [1.306, 9.472, 10.081], [3.163, 4.462, 7.3], [10.142, 2.654, 9.84], [9.067, 3.345, 13.417], [6.418, 9.655, 11.629], [3.552, 1.296, 5.979], [1.809, 5.321, 6.997], [2.333, 0.166, 12.973], [9.44, 5.14, 6.547], [1.423, 5.681, 8.55], [2.34, 0.419, 6.613], [8.07, 3.072, 12.196], [8.935, 7.883, 5.878], [7.305, 10.165, 7.464], [3.515, 0.32, 10.598], [6.648, 3.857, 12.362], [4.047, 4.688, 8.692], [1.264, 8.144, 6.378], [5.156, 1.198, 7.997], [0.493, 4.634, 6.277], [6.301, 7.995, 9.678], [6.268, 0.73, 11.671], [10.395, 1.139, 10.41], [9.471, 5.82, 8.024], [0.996, 1.225, 6.207], [10.416, 8.448, 5.474], [10.063, 6.856, 12.902], [2.024, 6.709, 6.131], [6.22, 2.295, 5.869], [6.49, 9.203, 6.416], [7.465, 2.416, 8.185], [5.609, 8.139, 7.272], [10.248, 7.033, 10.25], [2.268, 9.375, 6.09], [0.836, 3.575, 10.457], [5.518, 10.246, 5.682], [4.461, 5.198, 23.434], [5.037, 1.137, 17.632], [6.946, 10.446, 21.666], [8.42, 3.447, 23.053], [4.471, 3.527, 19.415], [10.009, 10.32, 17.88], [0.435, 1.657, 19.786], [1.696, 3.443, 21.667], [4.463, 8.695, 23.43], [6.943, 3.448, 21.67], [9.668, 3.455, 21.466], [4.464, 1.696, 23.431], [7.152, 3.618, 15.888], [5.831, 5.198, 21.96], [4.421, 10.449, 21.473], [3.273, 9.916, 18.614], [8.406, 7.839, 18.22], [1.696, 6.943, 21.669], [2.021, 1.691, 23.481], [9.716, 1.699, 23.419], [2.667, 3.305, 18.578], [0.582, 5.194, 21.952], [5.41, 6.19, 14.587], [7.275, 8.698, 23.482], [2.02, 5.191, 23.482], [8.613, 2.495, 18.72], [0.574, 5.132, 19.867], [5.614, 1.848, 19.862], [1.326, 9.414, 18.251], [0.585, 8.693, 21.95], [4.417, 6.949, 21.475], [5.567, 5.196, 19.81], [8.304, 5.619, 19.438], [1.179, 4.454, 14.95], [9.185, 0.63, 19.435], [0.064, 5.143, 17.506], [5.53, 7.905, 15.623], [0.586, 1.693, 21.949], [7.276, 1.696, 23.48], [5.494, 9.186, 17.244], [1.136, 7.587, 17.55], [5.453, 4.82, 16.091], [6.903, 2.076, 17.596], [2.021, 8.695, 23.481], [7.095, 8.674, 14.964], [6.945, 6.946, 21.671], [1.698, 10.444, 21.664], [9.983, 6.702, 19.099], [6.012, 6.494, 17.158], [3.803, 8.858, 15.135], [9.714, 5.199, 23.426], [0.68, 3.391, 18.689], [9.716, 8.695, 23.422], [8.422, 6.945, 23.054], [4.416, 3.452, 21.476], [9.668, 6.948, 21.465], [7.274, 5.196, 23.484], [3.166, 3.442, 23.06], [8.422, 10.445, 23.051], [5.833, 1.696, 21.959], [9.672, 10.447, 21.465], [3.168, 10.443, 23.057], [5.973, 8.542, 19.841], [3.895, 10.362, 16.541], [0.593, 2.696, 16.819], [6.77, 6.822, 19.019], [3.168, 6.943, 23.06], [5.834, 8.697, 21.959], [5.253, 10.303, 19.2], [1.284, 7.146, 14.66], [5.494, 3.605, 17.732], [1.497, 5.951, 16.331], [7.344, 1.028, 15.974], [0.357, 8.586, 19.818], [4.623, 3.733, 14.57], [1.852, 10.285, 16.408], [6.033, 2.058, 14.426], [8.224, 9.505, 16.578], [4.002, 1.344, 15.244], [9.532, 3.936, 15.493], [8.301, 3.871, 20.105], [5.359, 7.134, 11.953], [4.871, 5.185, 12.74], [1.664, 9.366, 14.475], [1.202, 5.533, 13.36], [9.444, 6.141, 15.362], [7.356, 0.208, 18.614], [10.09, 9.203, 11.876], [2.616, 3.026, 15.838], [3.304, 5.129, 16.542]]}, "run_times": ["melt and quench of 2 cells with the learned potential PET-MAD, 64 runs (162 atoms): 1,920 to 5,790 s each on 4 vCPUs (AMD EPYC, Intel Xeon).", "r²SCAN relaxation, 128 runs (162 atoms): 92 to 1,271 s each on 16 vCPUs (AMD EPYC, Intel Xeon).", "HSE06 single point, 4 runs (162 atoms): 438 to 804 s each on 16 vCPUs (AMD EPYC, Intel Xeon)."]}